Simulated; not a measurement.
{"formula": "Tl2ZnFeF6", "space_group": "Immm", "property": "Bader charges", "method": {"name": "r²SCAN+U (U = 2.5 eV on Fe), with Bader's analysis of the density", "program": "our DFT code", "known_error": "In our tests on over 100 crystals, our DFT code's and VASP's mean charges of an element differed by 0.01 e in the median, and by about 0.3 e at most, in perchlorates, where our DFT code's match a calculation with all the electrons."}, "notes": ["A Bader charge is not an oxidation state: in a salt it's usually smaller, and in an alloy it also counts how the atoms share the space.", "Our own script averages the atoms' charges, and gives any maximum of the density on a bond between two like atoms of a non-metal or metalloid to those atoms.", "The values leave out spin–orbit coupling.", "The remaining notes are on the crystal's structure and ground state.", "In our tests on five chlorides and bromides, the gap in r²SCAN with a U was up to 1.5 eV too narrow. We have tested no fluoride, whose gap may be several eV too narrow.", "With spin–orbit coupling a gap in r²SCAN+U is usually too narrow, so it needn't be nearer the real one than the gap without.", "r²SCAN+U can choose the wrong magnetic order, or give one to a crystal that really has none."], "values": {"mean_charges_e": {"Tl": 0.89, "Zn": 1.52, "Fe": 1.6, "F": -0.81}, "mean_basin_volumes_Å3": {"Tl": 24.4, "Zn": 8.5, "Fe": 9.4, "F": 12.8}}, "structure": {"cell": {"a": 5.802, "b": 5.902, "c": 8.362}, "sites": [["Tl", "4i", 0, 0, 0.2519], ["Zn", "2b", 0, 0.5, 0.5], ["Fe", "2d", 0.5, 0, 0.5], ["F", "4j", 0.5, 0, 0.2436], ["F", "8n", 0.2476, 0.2457, 0]], "relaxed_in": "r²SCAN+U (U = 2.5 eV on Fe)", "starting_structure": "a calculated one from the Alexandria database"}, "ground_state": {"method": "r²SCAN+U", "program": "our DFT code", "energy_above_hull_meV_per_atom": 0, "magnetic_order": "antiferromagnetic"}, "run_times": {"this_property": ["Our DFT code, r²SCAN+U single point with Bader charges (20 atoms, 192 k-points, spin-polarised): 48 s on 16 vCPUs (Intel Xeon)."]}}